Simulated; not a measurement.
{"formula": "RbInBr2", "space_group": "P4/mmm", "property": "effective masses", "method": {"name": "r²SCAN+rVV10 without spin–orbit coupling or phonons, as the bare bands' conductivity masses, averaged over each edge's carriers at 300 K", "program": "The DFT code and BoltzTraP2 26.3.1", "known_error": "In our tests against HSE06 with spin–orbit coupling, r²SCAN's mean masses were 8% off for the electrons of 12 semiconductors and 13% off for the holes of nine, which were mostly too light."}, "notes": ["A carrier's mass is the harmonic mean over directions.", "The distance to the next band is the least at one k-point, among the states within 0.1 eV of the edge.", "Spin–orbit coupling on its heavy atoms can change the masses markedly.", "The remaining notes are on the crystal's structure and ground state.", "The gap of a halide in r²SCAN+rVV10 is typically 25 to 35% too narrow, by our tests."], "structure": {"cell": {"a": 4.733, "c": 6.676}, "sites": [["Rb", "1a", 0, 0, 0], ["In", "1d", 0.5, 0.5, 0.5], ["Br", "1b", 0, 0, 0.5], ["Br", "1c", 0.5, 0.5, 0]], "relaxed_in": "r²SCAN+rVV10", "starting_structure": "a calculated one from the Open Quantum Materials Database"}, "values": {"electron_mass_mₑ": 0.35, "electron_masses_by_direction_mₑ": {"in the ab plane": 0.26, "along c": 1.4}, "electron_density_of_states_mass_mₑ": 0.7, "effective_density_of_conduction_states_at_300_K_per_cm3": 1.5e+19, "conduction_bottom_at": "R", "distance_to_the_next_conduction_band_eV": 0.49, "hole_mass_mₑ": 0.34, "hole_masses_by_direction_mₑ": {"in the ab plane": 0.34, "along c": 0.33}, "hole_density_of_states_mass_mₑ": 0.51, "effective_density_of_valence_states_at_300_K_per_cm3": 9.2e+18, "valence_top_at": "R", "distance_to_the_next_valence_band_eV": 2.35}, "ground_state": {"method": "r²SCAN+rVV10", "program": "dft", "energy_above_hull_meV_per_atom": 51, "magnetic_order": "none"}, "run_times": {"this_property": ["r²SCAN+rVV10 single point with band energies, 4 runs (4 atoms, 64 k-points): from 7 s (bands at 110 k-points) to 14 s (bands at 163 k-points) on 4 vCPUs (Intel Xeon), summing to 41 s.", "r²SCAN+rVV10 single point with band energies, 2 runs (4 atoms, 64 k-points, bands at 320 k-points): 3 to 4 s each on 16 vCPUs (Intel Xeon).", "BoltzTraP2, band interpolation and Boltzmann transport (4 atoms, 2 bands, 458 irreducible k-points): 19 s on 4 vCPUs (AMD EPYC).", "Together these used 5.9 vCPU-minutes."]}}